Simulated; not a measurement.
{"formula": "PbPdF5", "space_group": "C2/c", "property": "effective masses", "method": {"name": "r²SCAN without spin–orbit coupling or phonons, as the bare bands' conductivity masses, averaged over each edge's carriers at 300 K", "program": "The DFT code and BoltzTraP2 26.3.1", "known_error": "We have no test on magnets, whose masses depend strongly on the functional."}, "notes": ["A carrier's mass is the harmonic mean over directions.", "The distance to the next band is the least at one k-point, among the states within 0.1 eV of the edge.", "Spin–orbit coupling on its heavy atoms can change the masses markedly.", "The moments are held in their order, which a real crystal may have lost at 300 K. Another order, even of nearly the same energy, can halve or double a heavy mass.", "Values are capped at 50 mₑ. A heavier mass is only rough, and the interpolation's noise can make it far too light.", "Coordinates of k are in the reciprocal axes of the conventional cell.", "The remaining notes are on the crystal's structure and ground state.", "r²SCAN can choose the wrong magnetic order, or give one to a crystal that really has none."], "caution": "Some of these results are doubtful; see the notes after them.", "values": {"electron_mass_mₑ": 1.3, "electron_masses_by_direction_mₑ": {"along c": 0.46, "normal to the bc plane": 35, "along b": "over 50"}, "electron_density_of_states_mass_mₑ": 5.9, "effective_density_of_conduction_states_at_300_K_per_cm3": 3.6e+20, "conduction_bottom_at": "zone-boundary point k = (1, 0, −0.5)", "distance_to_the_next_conduction_band_of_its_spin_eV": 0.21, "hole_mass_mₑ": 0.91, "hole_masses_by_direction_mₑ": {"along c": 0.3, "normal to the bc plane": 48, "along b": "over 50"}, "hole_density_of_states_mass_mₑ": 8.0, "effective_density_of_valence_states_at_300_K_per_cm3": 5.7e+20, "valence_top_at": "zone-boundary point k = (0, 0, 0.5)", "distance_to_the_next_valence_band_of_its_spin_eV": 0.45}, "structure": {"cell": {"a": 8.591, "b": 5.899, "c": 8.674, "beta": 111.57}, "sites": [["Pb", "4e", 0, 0.483, 0.25], ["Pd", "4a", 0, 0, 0], ["F", "4e", 0, 0.0625, 0.25], ["F", "8f", 0.1, 0.3039, 1.0328], ["F", "8f", 0.21, 0.1501, 0.624]], "relaxed_in": "r²SCAN", "starting_structure": "a calculated one from the Alexandria database"}, "ground_state": {"method": "r²SCAN", "program": "dft", "energy_above_hull_meV_per_atom": 15, "magnetic_order": "antiferromagnetic"}, "notes_on_the_results": {"notes": ["Electrons, whose edge lies at the zone-boundary point k = (1, 0, −0.5): 0.46 mₑ along c, 34.6 normal to the bc plane and 52 along b, with a harmonic mean of 1.35. Their density-of-states mass, with all bands and valleys, is 5.88 mₑ. At the edge's own wavevector, the next band of its spin lies 0.42 eV higher. Among the states within 0.1 eV of the edge, that vertical distance falls to about 0.21 eV.", "Holes, whose edge lies at the zone-boundary point k = (0, 0, 0.5): 0.30 mₑ along c, 48.5 normal to the bc plane and 74 along b, with a harmonic mean of 0.91. Their density-of-states mass, with all bands and valleys, is 8.04 mₑ. At the edge's own wavevector, the next band of its spin lies 0.95 eV lower. Among the states within 0.1 eV of the edge, that vertical distance falls to about 0.45 eV.", "HSE06 puts the valence top at zone-boundary point k = (0.5, 0.5, −0.5), so the holes' masses may differ from these.", "The gap of these bands, 1.31 eV, is well under HSE06's, 3.04, so their edges may be other states than the real ones, or have other shapes.", "The remaining notes are on the crystal's structure and ground state.", "The crystal's relaxation moved far from the starting structure.", "Without a U, the gap in r²SCAN of a compound with moments on an open d shell can be several times too narrow."]}, "run_times": {"this_property": ["r²SCAN single point with band energies, 5 runs (14 atoms, 192 k-points, spin-polarised): from 29 s (bands at 146 k-points) to 47 s (bands at 320 k-points) on 16 vCPUs (Intel Xeon), summing to 3.1 min.", "BoltzTraP2, band interpolation and Boltzmann transport (14 atoms, 6 bands, 676 irreducible k-points): 9 s on 4 vCPUs (AMD EPYC).", "Together these used 51 vCPU-minutes."]}}